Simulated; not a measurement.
{"fragment": "CH3CH(CH3)NCHCHNC(CH2)CH3", "formula": "C8H14N2", "face": "CoAl(110)", "about": "Part of a network of reactions for the thermal atomic layer deposition of CoAl on itself. The slab was cut from the crystal at rev-vdW-DF2's lattice (a = 2.839 Å), and is 6.2 Å thick, with its lowest 50% of atoms held and Al and Co outermost. It's the face that NiAl and RhAl have lowest in rev-vdW-DF2, and its surface energy is 5% above that of CoAl's own lowest, (210), at the middle of the film's range of chemical potentials. In rev-vdW-DF2's tests of this slab with Cl, CO and an adatom, a finer k-mesh than the energies' moved an energy of adsorption by up to 0.02 eV (0.8%), a wider cell (where the site was the same) by 0.006 eV (0.3%), and more held layers by 0.04 eV (1.9%), where the percentages are of those energies' mean size. The clean slab has no moment in rev-vdW-DF2, but r²SCAN+rVV10 has a magnetic state that is 41 meV an atom lower, which isn't used.", "method": "Plane-wave PAW DFT. rev-vdW-DF2 made the structures and vibrations, from starts that learned potentials proposed, and r²SCAN+rVV10, optB88-vdW and RPBE are single points on those structures. optB88-vdW is close kin to rev-vdW-DF2, so their agreement shows little, and RPBE has no dispersion, so it binds large fragments too weakly. A star marks what is adsorbed. Each fragment is alone in its cell on a clean face, where a film that grows is crowded and rough. Energies are electronic, with no zero-point energy unless they say so. The slab is Al56Co56, with its lowest 56 atoms held, in a cell of 1.60 nm² by 25 Å, with a dipole correction. Its k-mesh is 2×2 shifted for structures and 2×2 shifted for energies, which are extrapolated from a Gaussian smearing of 0.2 eV. Each energy had a search for lower electronic states. rev-vdW-DF2's also tested for a magnet, and the other methods have spin only where it found one. Free molecules and solids were relaxed in rev-vdW-DF2 too, in cells and meshes of their own, and each method has one cutoff for them and the slab. Atoms count as bonded within 1.22 times the sum of their covalent radii plus 0.1 Å, and hollows of different stacking aren't told apart. Wavenumbers are with the slab held still, so by the reduced mass the stretch of a bond to one of its atoms is too low, by up to about half where that atom is much the lighter.", "search": "The learned potential PET-MAD relaxed 112 starts, which were made by docking it at random sites. It then tried 96 changes to the lowest. Another learned potential relaxed 144 more starts. DFT relaxed 4 of the proposed structures.", "known_errors": ["Against 9 binding energies of H, O and small molecules on Ru, Rh and Ir, derived from measurements, the mean absolute error was 0.33 eV (29% of the mean size) in rev-vdW-DF2, 0.49 (43%) in r²SCAN+rVV10, 0.33 (29%) in optB88-vdW and 0.29 (25%) in RPBE. In rev-vdW-DF2, all of them were too strong. RPBE's error is mostly that of NH₃ and two alkanes, which it binds too weakly or not at all. In rev-vdW-DF2, 7 differences between them of over 0.2 eV (0.61 on average) were 25% off, and 100% had the right sign. So rev-vdW-DF2 missed our pass mark (0.2 eV and 25%, with differences under 50% off and 85% right in sign). Trends between faces are barely tested. No measured case had a halogen, a precursor or a large ligand, or was on Mo or a compound.", "A random 75 early fragments were searched again, about three times as hard and from another seed. In rev-vdW-DF2 that found a state over 0.1 eV lower (3% of a mean formation energy) in 6 of them, by at most 0.8 eV. The larger ones among them had had about 50 to 65 starts on PET-MAD, where later ones have 112."], "adsorption_energy_eV": {"reaction": "CH3CH(CH3)NCHCHNC(CH2)CH3(g) → CH3CH(CH3)NCHCHNC(CH2)CH3*", "rev-vdW-DF2": -3.95, "r²SCAN+rVV10": -4.45, "optB88-vdW": -3.77, "RPBE": -1.39, "range": "3.06 eV, 90% of their mean size (0.68 eV without RPBE)", "signs": "agree"}, "formation_energy_eV": {"reaction": "8 CH4(g) + 2 NH3(g) → CH3CH(CH3)NCHCHNC(CH2)CH3* + 12 H2(g)", "rev-vdW-DF2": 5.67, "r²SCAN+rVV10": 6.43, "optB88-vdW": 5.71, "RPBE": 9.45, "range": "3.78 eV, 55% of their mean size (0.76 eV without RPBE)", "signs": "agree"}, "desorption": {"about": "Whole, by detailed balance with an ideal gas, assuming that every collision sticks with no barrier, on 15 sites a nm². It may react sooner. The adsorbate's atoms vibrate harmonically on a rigid slab, with imaginary modes and those under 50 cm⁻¹ raised to that, which understates the entropy of what is loosely bound.", "°C": [200, 300, 400], "rev-vdW-DF2_zero_point_change_on_adsorbing_eV": -0.02, "free_energy_of_adsorption_at_10_Pa_eV": {"rev-vdW-DF2": [-2.32, -1.97, -1.62], "r²SCAN+rVV10": [-2.82, -2.47, -2.12], "optB88-vdW": [-2.14, -1.79, -1.44], "RPBE": [0.24, 0.59, 0.94]}, "log10_rate_constant_per_s": {"rev-vdW-DF2": [-20.9, -13.5, -8.4], "r²SCAN+rVV10": [-26.2, -17.9, -12.1], "optB88-vdW": [-19.0, -12.0, -7.1], "RPBE": [6.4, 9.0, 10.8], "range": [32.6, 26.9, 22.9], "range_without_RPBE": [7.2, 5.9, 5.0]}}, "in_rev-vdW-DF2": {"bonded": "C to 1 Al and 2 Co; H to 1 Co; C to 1 Co (×2); N to 1 Al; C to 1 Al and 1 Co; N to 1 Al and 1 Co", "bonds_to_the_slab_Å": {"C1–Co(s)": [2.07, 2.15], "C1–Al(s)": [2.37], "H3–Co(s)": [1.73], "C4–Co(s)": [2.13], "N9–Al(s)": [1.92], "C10–Co(s)": [2.17], "C12–Co(s)": [2.01], "C12–Al(s)": [2.54], "N14–Al(s)": [1.99], "N14–Co(s)": [2.01]}, "own_bonds_Å": {"C1–H3": 1.18, "C1–C4": 1.47, "C4–C5": 1.51, "C4–N9": 1.39, "N9–C10": 1.38, "C10–C12": 1.45, "C12–N14": 1.44, "N14–C15": 1.5, "C15–C17": 1.53, "C15–C21": 1.52}, "bader_charge_e": -1.8, "bader_charges_e": {"C1": -0.45, "C4": 0.32, "C5": 0.03, "N9": -1.33, "C10": 0.27, "C12": 0.18, "N14": -1.25, "C15": 0.33, "C17": 0.01, "C21": 0.02}, "work_function_eV": {"clean": 5.01, "with_it": 4.21}, "d_band_centre_of_the_bonded_atoms_when_clean_eV": -0.72, "largest_move_of_a_slab_atom_Å": 0.18, "wavenumbers_cm-1": "60 77 95 121 148 191 207 211 223 238 248 256 282 298 318 377 396 458 475 490 501 554 616 671 744 793 825 838 889 894 921 928 938 977 999 1026 1089 1102 1133 1144 1151 1211 1229 1276 1288 1319 1341 1349 1353 1361 1381 1392 1419 1424 1428 1436 1443 1449 2133 2850 2911 2919 2931 2934 2955 2989 2995 3000 3001 3006 3011 3028", "poses_and_their_eV_above_it_on_the_structures_mesh": [["C to 1 Al and 2 Co; H to 1 Co; C to 1 Co (×2); N to 1 Al; C to 1 Al and 1 Co; N to 1 Al and 1 Co", 0.0], ["C to 1 Al and 2 Co; H to 1 Co; C to 1 Co (×2); N to 1 Al; C to 1 Al and 1 Co; N to 1 Al and 1 Co", 0.16], ["C to 1 Al and 1 Co (×2); C to 1 Co (×2); N to 1 Al and 1 Co; N to 2 Al and 1 Co", 0.34]], "structure_Å": "C1 0.00 0.00 1.51; H2 -0.54 0.72 2.16; H3 1.14 0.29 1.59; C4 -0.20 -1.40 1.93; C5 -1.17 -1.72 3.04; H6 -1.97 -0.97 3.08; H7 -1.64 -2.70 2.91; H8 -0.63 -1.72 4.01; N9 0.90 -2.21 1.70; C10 0.89 -3.58 1.87; H11 0.08 -4.03 2.46; C12 2.07 -4.40 1.74; H13 2.01 -5.32 2.35; N14 3.41 -3.94 1.51; C15 4.26 -3.75 2.73; H16 5.29 -3.60 2.33; C17 4.28 -4.98 3.63; H18 4.52 -5.89 3.05; H19 5.06 -4.86 4.39; H20 3.33 -5.13 4.15; C21 3.86 -2.49 3.49; H22 2.83 -2.56 3.86; H23 4.53 -2.34 4.35; H24 3.93 -1.61 2.83; Al(s) -1.02 1.43 -0.07; Co(s) 1.30 0.54 -0.11; Co(s) -0.92 -1.02 -0.04; Al(s) 1.46 -1.89 -0.11; Co(s) 1.27 -4.41 -0.10; Al(s) 3.76 -5.26 0.05; Co(s) 3.66 -2.78 -0.11"}, "run_times": ["a search for a fragment's poses with the learned potential PET-MAD (136 atoms): 826 s on 16 vCPUs (AMD EPYC).", "relaxations with a learned potential, and not DFT (136 atoms): 37 s on one shared H100.", "rev-vdW-DF2 relaxation of a slab, 5 runs (112 to 136 atoms): 90 to 422 s each on 16 vCPUs (AMD EPYC, Intel Xeon).", "rev-vdW-DF2 single point on a slab, with a search for lower electronic states, 3 runs (112 to 136 atoms): 39 to 1,144 s each on 16 vCPUs (AMD EPYC).", "r²SCAN+rVV10 single point on a slab, with a search for lower electronic states, 2 runs (112 to 136 atoms): 229 to 529 s each on 16 vCPUs (AMD EPYC, Intel Xeon).", "optB88-vdW single point on a slab, with a search for lower electronic states, 2 runs (112 to 136 atoms): 53 to 59 s each on 16 vCPUs (AMD EPYC).", "RPBE single point on a slab, with a search for lower electronic states, 2 runs (112 to 136 atoms): 36 to 37 s each on 16 vCPUs (AMD EPYC).", "rev-vdW-DF2 force constants of an adsorbate by finite differences in the DFT code, 4 runs (136 atoms): 826 to 2,531 s each on 16 vCPUs (AMD EPYC, Intel Xeon)."]}